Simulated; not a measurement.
{"formula": "CaYNi2Al4", "space_group": "Amm2", "property": "optical response and colour of a metal", "method": {"name": "r²SCAN", "program": "dft", "known_error": "In our tests on 21 metals, its reflectance near 633 nm missed the measured one by 4 percentage points in the median, but by 19 to 28 in copper, TiN and AuAl₂, and in an earlier test by 38 in VN."}, "notes": ["The spectrum is that of independent particles, without local fields or spin–orbit coupling. The free electrons' damping isn't calculated, but taken as 0.1 eV. The transitions between bands are smeared by 0.1 eV, and their lifetimes, which would smooth peaks and dips, are left out.", "A reflectance is a flat surface's at normal incidence, and the colour is that of its mirror reflection in daylight. They and ε are means over polarisations. The film is free-standing and has that mean ε, and the sunlight is AM1.5G. The sphere is far smaller than the wavelength, and a value for a range is a mean over photon energy. The dip is the lowest clear local minimum from 390 to 750 nm, and its place is only rough.", "The lowest plasmon is taken as the first energy at which ε₁ rises through zero with an ε₂ under 2, or under 5 if that zero is sharp. The strongest peak of energy loss can lie far higher. Over 8 eV ε₁ often grazes zero, so the plasmon can be many eV wide, and another zero could have counted. Its energy hasn't been tested against measurement."], "structure": {"cell": {"a": 6.955, "b": 4.029, "c": 10.326}, "sites": [["Ca", "2a", 0, 0, 0], ["Y", "2b", 0.5, 0, 0.11], ["Ni", "2a", 0, 0, 0.2716], ["Ni", "2b", 0.5, 0, 0.8366], ["Al", "4c", 0.1942, 0, 0.7221], ["Al", "4c", 0.3082, 0, 0.3887]], "relaxed_in": "r²SCAN", "starting_structure": "a calculated one from the Open Quantum Materials Database"}, "values": {"unscreened_plasma_energy_of_free_electrons_eV": 4.05, "least_unscreened_plasma_energy_over_polarisations_eV": 3.59, "polarisation_of_plasmon_and_onset": "along b", "lowest_plasmon_eV": 14.28, "interband_onset_eV": null, "reflectance_percent": {"450 nm": 53, "550 nm": 50, "633 nm": 49, "650 nm": 50}, "permittivity_at_633_nm": {"ε1": 0.43, "ε2": 16}, "dip_in_reflectance": {"wavelength_nm": 580, "reflectance_percent": 49}, "interband_ε2": {"0.5 eV": 66, "0.75 eV": 35, "1 eV": 23, "1.25 eV": 18, "1.5 eV": 18, "2 eV": 16, "3 eV": 12, "5 eV": 7.2}, "colour_CIELAB": {"L*": 76, "a*": 0, "b*": -2, "C*": 2}, "sunlight_absorbed_by_an_opaque_piece_percent": 43, "daylight_through_a_10_nm_film_percent": 27, "width_of_hyperbolic_range_eV": 0.0, "absorption_of_a_small_sphere_in_water_um2_per_um3": {"400 to 700 nm": 18, "700 to 1350 nm": 7.0}, "mean_interband_ε2_from_800_to_2500_nm": 29}, "ground_state": {"method": "r²SCAN", "program": "dft", "energy_above_hull_meV_per_atom": 9, "magnetic_order": "none"}, "notes_on_the_results": {"notes": ["The free electrons' plasma energy is 4.05 eV (3.6 along a, 4.8 along b and 3.6 along c). The plasmon is given for light polarised along b, where the crystal conducts best. That polarisation's ε₁ first rises through zero at 3.64 eV, but with an ε₂ of 8.8 that is too damped to count as a plasmon. The lowest zero that is sharp, or has little loss, is the plasmon at 14.28 eV.", "For light polarised along b, the ε₂ of the transitions between bands is already over 1 at 0.3 eV, the lowest energy that is looked at, so no onset is given. A clear window, in which it stays under 1 just above the plasmon, is looked for only where the plasmon lies under 5 eV.", "At 633 nm, by axis, ε is 1.3 + 13i along a, −2.1 + 16i along b and 2.1 + 19i along c. Depending on the polarisation, it reflects 45% along a, 52% along b and 51% along c, a contrast of 8 points by the unrounded values.", "The absorption of a small sphere of it in water has no strong, clear peak between 0.5 and 5 eV, but rises to 72 μm² per μm³ by 5 eV. The sphere's plasmon needs ε₁ near −3.5 and a small ε₂.", "From 1.19 eV to 2.72 eV, ε₁ is negative for one polarisation and positive for another, and that is the widest of several such stretches. But to count as hyperbolic it has to be larger in size than ε₂ in both, and no such range is 0.05 eV wide. Within that stretch it comes nearest at 1.36 eV, where ε is −4.1 + 20i along a, −9.7 + 19i along b and 5.1 + 17i along c."]}, "run_times": {"this_property": ["r²SCAN single point with independent-particle optics (8 atoms, 480 k-points, 63 empty bands, k·p interpolation between the k-points): 15 min on 4 vCPUs (AMD EPYC)."]}}